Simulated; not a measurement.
{"formula": "NiCo2IrSe8", "space_group": "P2/m", "property": "plasma frequency and Fermi velocity", "method": {"name": "r²SCAN", "program": "The DFT code and BoltzTraP2 26.3.1", "known_error": "In our tests on 28 metals, its plasma frequencies missed the measured ones by 13% in the median and were mostly too high, most of all in the magnets Fe and FeSn, at 1.7 and 2.6 times the measured."}, "notes": ["BoltzTraP2 interpolated the bands from 1960 irreducible k-points. The sums over the Fermi surface are at 300 K, without spin–orbit coupling. The plasma frequency is Drude's, unscreened. All electrons are taken to have one mean free path λ, which isn't calculated. Correlations that make electrons heavier are left out.", "These are the figures of the magnetic order that is given, and can change much with that order.", "The remaining notes are on the crystal's structure and ground state.", "Without a U, r²SCAN can turn an insulating sulfide or selenide with moments into a metal, as r²SCAN did GaV₄S₈ in our tests, though most such metals had no gap in HSE06 either.", "r²SCAN can give a metal moments that are too large, or that the real one lacks, and can choose the wrong order."], "structure": {"cell": {"a": 4.923, "b": 7.447, "c": 5.991, "beta": 89.63}, "sites": [["Ni", "1a", 0, 0, 0], ["Co", "2l", 0.5, 0.2529, 0.5], ["Ir", "1b", 0, 0.5, 0], ["Se", "2m", 0.2024, 0, 0.6173], ["Se", "2n", 0.2062, 0.5, 0.6187], ["Se", "4o", 0.3003, 0.25, 0.125]], "relaxed_in": "r²SCAN", "starting_structure": "a calculated one from the Alexandria database"}, "values": {"plasma_frequency_eV": 1.64, "rms_fermi_velocity_1e5_m_per_s": 2.96, "resistivity_times_mean_free_path_1e-16_ohm_m2": 60.4, "lowest_plasma_frequency_eV": 1.39, "highest_plasma_frequency_eV": 1.95, "resistivity_times_mean_free_path_along_best_axis_1e-16_ohm_m2": 50.6, "resistivity_times_mean_free_path_along_worst_axis_1e-16_ohm_m2": 70.5, "spin_polarisation_of_current_percent": 66}, "ground_state": {"method": "r²SCAN", "program": "dft", "energy_above_hull_meV_per_atom": 15, "magnetic_order": "ferrimagnetic"}, "notes_on_the_results": {"notes": ["The plasma frequency is 1.95 eV along b, 1.52 at 19° from the normal to the ab plane and 1.39 at 19° from a, with a root mean square of 1.64.", "The resistivity times λ is 50.6 × 10⁻¹⁶ Ω m² along b, 63.4 at 17° from the normal to the ab plane and 70.5 at 17° from a, with a harmonic mean of 60.4.", "The mean plasma frequency is 1.49 eV for the majority spin and 0.68 eV for the minority spin, which add in squares. In these sums the two spins have 0.16 and 0.05 states per eV and atom, with root-mean-square velocities of 3.10 and 2.47 × 10⁵ m/s. With one relaxation time, the current's spin polarisation is 66%, in favour of the majority spin."]}, "run_times": {"this_property": ["r²SCAN single point with band energies, 11 runs (12 atoms, 420 k-points, spin-polarised): from 43 s (bands at 105 k-points) to 75 s (bands at 490 k-points) on 16 vCPUs (AMD EPYC), summing to 11 min.", "BoltzTraP2, band interpolation and Boltzmann transport, 4 runs (12 atoms, 9 bands): from 3 s (105 irreducible k-points) to 16 s (1,960 irreducible k-points) on 4 vCPUs (Intel Xeon), summing to 26 s.", "Together these used 3.0 vCPU-hours."]}}